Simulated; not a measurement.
{"reaction": "[TiCl(H₂O)₅]²⁺ + Cl⁻ ⇌ [TiCl₂(H₂O)₄]⁺ + H₂O", "what": "Binding of Cl⁻, to give Ti(III) with 2 × chloride, at a net charge of +1", "ligand": {"name": "chloride", "as_a_neutral_molecule": "HCl", "SMILES_without_its_movable_protons,_and_with_its_donors_numbered": "[Cl-:1]"}, "about": "An equilibrium in water at 25 °C and infinite dilution, of the sort that decides what wet etches, cleans and polishes dissolve and keep in solution. A complex here has one central atom, and is given in its lowest form found, with whatever number of bound waters that has. Ions and ligands are crossed to fill series, so many of these species would really precipitate, polymerise or react further, or form too slowly to be seen, and none of that is considered.", "series": ["Binding of Cl⁻, to give M(III) with 2 × chloride, at a net charge of +1", "Binding of L, with a charge of −1, to give Ti(III) with 2 × L, at a net charge of +1", "Binding of Cl⁻, to give Ti(III) with n × chloride, at a net charge of +3 − n"], "method": {"solvent": "There are two models of the water, both inside a continuum. The fuller one gives each solute 12 explicit outer waters, beyond any that are bound to its centre. The other has no outer waters. The continuum has no hydrogen bonds, and hydrates small or highly charged ions too weakly, so without outer waters a reaction that neutralises charge is often too favourable by many powers of ten.", "structures": "The learned potential OrbMol-v2, with a cheap continuum and corrections from DFT, searched the number of bound waters, the donors, the protons' places, the shape and the conformation. The lowest forms were then relaxed in B3LYP-D4 by PySCF, in C-PCM water with SMD's radii, with def2-SVP on H to F, def2-TZVP on heavier atoms (less the main groups' f functions), and diffuse functions on N, chalcogens and halogens. They were ranked by their free energy in ωB97M-V, the main method, less 8 kJ/mol for each bound water, which is our estimate of its gain from outer waters. The lowest was given outer waters, as were any close second and any likely form with one or two more bound waters, which may last only among outer ones. The lowest of those was then taken, by that method and the potential's vibrations, or by DFT's own where those were in doubt. It's used in every method. The model with no outer waters uses the form from which that cluster was begun, which needn't be its own lowest. Except under its clusters, a species is described below as it is with no outer waters.", "outer_waters": "The learned potential searched about 250 arrangements of the outer waters on that form, and B3LYP-D4 relaxed the whole of the likeliest cluster in which the solute keeps its protons and ligands. Its vibrations are from one-sided differences of DFT's forces, less the potential's estimate of their anharmonic error. A solute X has the chemical potential of X(H₂O)₁₂, less that of (H₂O)₁₂ at a twelfth of the liquid's concentration. One minimum so stands for the liquid's many arrangements. Bound waters may come off as it relaxes, which leaves more than 12 outer ones, and those further ones are subtracted at water's own chemical potential. The solute's conformation isn't searched again among the waters, so it may keep an inner hydrogen bond that they would really open. A free ligand, or an ion with only water's ligands, usually has the mean of two or three independent searches. Any CCSD(T) value with outer waters is ωB97M-V's, plus what CCSD(T) changes in the reaction without them, in which each proton is for this counted as H₃O⁺ less H₂O. There is none if a species has another form among the waters.", "free_energies": "All methods share the terms for nuclear motion: a rigid rotor with B3LYP-D4's unscaled harmonic vibrations, from differences of its forces, with Grimme's free-rotor entropy for modes under about 100 cm⁻¹. Small imaginary wavenumbers, which waters' nearly free turns often give, count as real. The terms include the spin's multiplicity and the symmetry number, which for a complex and its clusters is that of its donors on the nearest ideal polyhedron, halved if it's chiral and its ligand isn't. A linear complex has the whole molecule's, if that is larger. Other forms, conformers and orbital degeneracy aren't counted. Solutes are at 1 mol/L, and water is the pure liquid.", "stand_ins": "So it searched again, with a closed-shell element standing in for the centre, for the outer waters of [TiCl(H₂O)₅]²⁺, and for the outer waters of [TiCl₂(H₂O)₄]⁺. DFT relaxed both results with the real element, and the second was taken if it was clearly lower or a new form.", "energies": "Final energies are single points by PySCF, in the def2-TZVPD basis with density fitting, in SMD's continuum of water at 25 °C, with SMD18's radii for Br and I and at least 2 Å for each metal. Elements past Kr have def2's scalar-relativistic core potentials, and there is no other relativity, no spin–orbit coupling and no counterpoise correction. The second continuum is C-PCM, with 1.2 times the van der Waals radii (1.32 Å for H, and at least 2.4 Å for metals) and no surface tensions. The values in a vacuum are on the same structures. There most ions with two or more negative charges don't bind their last electrons, which only the basis holds in. Open shells are unrestricted. Several fillings of the centre's open shell were tried where its levels lie close.", "water": "With outer waters, a water molecule's chemical potential is the step from (H₂O)₁₂ to (H₂O)₁₃, by the means of about 16 searches of each. Without them, it's that of one molecule in the continuum, at 55.34 mol/L.", "properties": "Charges, spins and Wiberg's bond orders are of ωB97M-V's orbitals in SMD, in intrinsic atomic orbitals that are built on the free atoms' Hartree–Fock orbitals. The frontier levels are that calculation's too, where the lowest empty one is often a diffuse state, and the dipole is about the centre of mass.", "tests": "Of 464 species that were searched again with twice the starts, 13 came out over 14 kJ/mol lower with outer waters, which is 2.5 powers of ten in a constant, and 13 as much higher. The largest fall was 25 kJ/mol. Of 925 searches of outer waters on ions that had several, 1 ended over 25 kJ/mol above their middle one, or the lower of two. Such a stray is left out, but wouldn't be noticed in a complex with a ligand, which nearly always has only one. In 189 reactions with no outer waters, ωB97M-V/def2-QZVPPD was 2.9 kJ/mol from the main method on average (4.2% of their free energies' mean size). In 189 reactions with no outer waters, ωB97M-V by Psi4 was 0.9 kJ/mol from the main method on average (1.3% of their free energies' mean size).", "runs": "The runs below include those on rival forms, whose warnings needn't apply to the forms that are used."}, "results": [{"model": "with 12 outer waters", "equation": "[TiCl(H₂O)₅]²⁺ + Cl⁻ ⇌ [TiCl₂(H₂O)₄]⁺ + H₂O", "known_error": "Against 553 binding constants that were measured, or follow from measured constants, ωB97M-V's values with 12 outer waters were 2.5 powers of ten off on average (50% of their mean size), with a mean error of +1.8. The other methods' average misses were: PBE0-D3(BJ) 3.3, r²SCAN-D4 2.9, CCSD(T) 2.5 (on 131). Between like-charged cases that differ only in the ion or the ligand, the 2741 changes were off by 67% of their measured mean size, and 92% of the 1754 of a power of ten or more had the right sign. Within one oxidation state, the 2708 changes were off by 67% of their measured mean size, and 92% of the 1736 of a power of ten or more had the right sign. The check of ωB97M-V, whose marks were 2 powers of ten, 50% and 85%, was missed. For the 270 with a ligand that we class, like this one, as binding by one donor, the mean error was +0.3, with a standard deviation of 1.9. For the 137 with this case's charges, the mean error was +1.3, with a standard deviation of 2.0. For the 39 with this ligand, the mean error was −1.0, with a standard deviation of 2.0. Too few have this ion to give an error for those.", "scatter": "Independent searches of one solute's outer waters scatter by about 6 kJ/mol, which here is a standard deviation of about 1.5 in the value.", "log₁₀ K of binding": {"ωB97M-V": -1.5, "PBE0-D3(BJ)": -0.1, "r²SCAN-D4": -0.2}, "agreement": "The 3 methods agree in sign, and span 1.4, or 93% of ωB97M-V's value. They share the structures and the model of the water, whose errors aren't in that spread."}, {"model": "with no outer waters", "equation": "[TiCl(H₂O)₅]²⁺ + Cl⁻ ⇌ [TiCl₂(H₂O)₄]⁺ + H₂O", "known_error": "Against 553 binding constants that were measured, or follow from measured constants, ωB97M-V's values with no outer waters were 9.3 powers of ten off on average (185% of their mean size), with a mean error of +9.3. The other methods' average misses were: PBE0-D3(BJ) 10.0, r²SCAN-D4 10.1, LC-ωPBE-D3(BJ) 10.4, CCSD(T) 9.1 (on 188). Between like-charged cases that differ only in the ion or the ligand, the 2741 changes were off by 121% of their measured mean size, and 93% of the 1754 of a power of ten or more had the right sign. Within one oxidation state, the 2708 changes were off by 120% of their measured mean size, and 93% of the 1736 of a power of ten or more had the right sign. The check of ωB97M-V, whose marks were 2 powers of ten, 50% and 85%, was missed. For the 270 with a ligand that we class, like this one, as binding by one donor, the mean error was +6.9, with a standard deviation of 5.1. For the 137 with this case's charges, the mean error was +7.7, with a standard deviation of 4.2. For the 39 with this ligand, the mean error was +8.3, with a standard deviation of 4.2. Too few have this ion to give an error for those.", "log₁₀ K of binding": {"ωB97M-V": 7.0, "PBE0-D3(BJ)": 7.7, "r²SCAN-D4": 7.9, "LC-ωPBE-D3(BJ)": 7.5}, "agreement": "The 4 methods agree in sign, and span 0.9, or 13% of ωB97M-V's value. They share the structures and the model of the water, whose errors aren't in that spread.", "in_another_continuum": {"ωB97M-V in C-PCM": 7.8}}], "free_energy's_parts_kJ_per_mol": {"ωB97M-V energy in a vacuum": -876.1, "ωB97M-V SMD solvation": 833.2, "B3LYP-D4 nuclear motion, with spin and symmetry": 3.0, "total with no outer waters": -39.9, "ωB97M-V change to the model with outer waters": 48.7, "total with 12 outer waters": 8.8}, "species": [{"species": "[TiCl(H₂O)₅]²⁺", "spin": "doublet", "spins_tried": ["doublet"], "ωB97M-V_⟨S²⟩": 0.752, "coordination_number": 6, "shape": "octahedral", "opposite_each_other": ["Cl and H₂O", "H₂O and H₂O", "H₂O and H₂O"], "bonds_to_the_centre": [{"donor": "Cl", "B3LYP-D4_lengths_Å": [2.303], "ωB97M-V_bond_orders": [0.85]}, {"donor": "H₂O", "B3LYP-D4_lengths_Å": [2.068, 2.069, 2.085, 2.086, 2.157], "ωB97M-V_bond_orders": [0.4, 0.4, 0.38, 0.38, 0.31]}], "ωB97M-V_charges_e": {"Ti": 1.38, "Cl": -0.47, "H₂O, on average": 0.22}, "ωB97M-V_spin_on_the_centre": 1.01, "most_positive_proton": {"on": "O", "ωB97M-V_charge_e": 0.45, "B3LYP-D4_bond_length_Å": 0.972}, "ωB97M-V_levels_eV": {"highest filled": -9.695, "lowest empty": -0.102}, "ωB97M-V_dipole_D": 16.95, "ωB97M-V_SMD_solvation_energy_kJ_per_mol": -1033.0, "B3LYP-D4_zero_point_energy_kJ_per_mol": 322.2, "symmetry_number": 4, "searched": {"relaxations by the learned potential": 132, "constitutions ranked by DFT": 4, "forms that DFT began to relax": 6}, "its_clusters_with_outer_waters": [{"hydrogen_bonds_given_to_the_outer_waters": 10, "hydrogen_bonds_taken_from_them": 0, "ωB97M-V_charge_on_them_e": 0.75, "B3LYP-D4_bonds_to_the_centre_Å": {"Cl": [2.337], "H₂O": [2.079, 2.093, 2.094, 2.098, 2.11]}, "ωB97M-V_chemical_potential_less_that_with_no_outer_waters_kJ_per_mol": -42.1}]}, {"species": "Cl⁻", "spin": "singlet", "ωB97M-V_most_negative_donor's_charge_e": -1.0, "ωB97M-V_levels_eV": {"highest filled": -8.9, "lowest empty": 2.17}, "ωB97M-V_dipole_D": 0.0, "ωB97M-V_SMD_solvation_energy_kJ_per_mol": -269.7, "B3LYP-D4_zero_point_energy_kJ_per_mol": 0.0, "symmetry_number": 1, "its_clusters_with_outer_waters": [{"hydrogen_bonds_given_to_the_outer_waters": 0, "hydrogen_bonds_taken_from_them": 4, "ωB97M-V_charge_on_them_e": -0.25, "ωB97M-V_chemical_potential_less_that_with_no_outer_waters_kJ_per_mol": -32.2}, {"hydrogen_bonds_given_to_the_outer_waters": 0, "hydrogen_bonds_taken_from_them": 4, "ωB97M-V_charge_on_them_e": -0.27, "ωB97M-V_chemical_potential_less_that_with_no_outer_waters_kJ_per_mol": -30.5}, {"hydrogen_bonds_given_to_the_outer_waters": 0, "hydrogen_bonds_taken_from_them": 4, "ωB97M-V_charge_on_them_e": -0.26, "ωB97M-V_chemical_potential_less_that_with_no_outer_waters_kJ_per_mol": -31.9}]}, {"species": "[TiCl₂(H₂O)₄]⁺", "spin": "doublet", "spins_tried": ["doublet"], "ωB97M-V_⟨S²⟩": 0.752, "coordination_number": 6, "shape": "octahedral", "opposite_each_other": ["Cl and H₂O", "Cl and H₂O", "H₂O and H₂O"], "bonds_to_the_centre": [{"donor": "Cl", "B3LYP-D4_lengths_Å": [2.312, 2.375], "ωB97M-V_bond_orders": [0.83, 0.67]}, {"donor": "H₂O", "B3LYP-D4_lengths_Å": [2.097, 2.101, 2.112, 2.171], "ωB97M-V_bond_orders": [0.37, 0.37, 0.34, 0.3]}], "ωB97M-V_charges_e": {"Ti": 1.26, "Cl, on average": -0.53, "H₂O, on average": 0.2}, "ωB97M-V_spin_on_the_centre": 0.98, "most_positive_proton": {"on": "O", "ωB97M-V_charge_e": 0.445, "B3LYP-D4_bond_length_Å": 0.972}, "ωB97M-V_levels_eV": {"highest filled": -9.01, "lowest empty": -0.01}, "ωB97M-V_dipole_D": 19.01, "ωB97M-V_SMD_solvation_energy_kJ_per_mol": -438.7, "B3LYP-D4_zero_point_energy_kJ_per_mol": 264.2, "symmetry_number": 2, "searched": {"relaxations by the learned potential": 396, "constitutions ranked by DFT": 18, "forms that DFT began to relax": 12}, "other_forms": [{"form": "[TiCl₂(H₂O)₅]⁺", "spin": "doublet", "shape": "pentagonal bipyramidal", "donors": {"Cl": 2, "H₂O": 5}, "free_energy_above_it_with_no_outer_waters_kJ_per_mol": {"ωB97M-V": 31.3, "PBE0-D3(BJ)": 37.7, "r²SCAN-D4": 31.5, "LC-ωPBE-D3(BJ)": 38.0}}], "B3LYP-D4_harmonic_wavenumbers_cm⁻¹": "86 102 114 137 142 154 166 170 173 184 189 206 222 235 241 264 290 306 335 369 374 395 407 561 600 613 628 1575 1576 1581 1588 3733 3734 3736 3739 3810 3813 3813 3814", "B3LYP-D4_atoms_Å": "Ti 0.000 0.000 0.000; Cl 0.080 1.490 1.848; Cl 2.231 -0.598 -0.108; O -2.123 0.455 -0.034; O 0.202 1.599 -1.342; O -0.570 -1.192 -1.647; O -0.514 -1.612 1.245; H -2.557 0.747 0.785; H -2.722 -0.188 -0.450; H -0.049 1.527 -2.277; H 0.092 2.529 -1.084; H -1.098 -2.002 -1.545; H -0.806 -0.805 -2.507; H -0.802 -1.498 2.166; H -0.958 -2.405 0.901", "its_clusters_with_outer_waters": [{"hydrogen_bonds_given_to_the_outer_waters": 8, "hydrogen_bonds_taken_from_them": 3, "ωB97M-V_charge_on_them_e": 0.55, "B3LYP-D4_bonds_to_the_centre_Å": {"Cl": [2.345, 2.433], "H₂O": [2.083, 2.091, 2.118, 2.127]}, "ωB97M-V_chemical_potential_less_that_with_no_outer_waters_kJ_per_mol": -34.0}], "the_first_cluster's_B3LYP-D4_atoms_Å": "Ti 0.000 0.000 0.000; Cl 0.374 0.751 2.284; Cl 2.131 -0.926 -0.313; O -1.954 0.793 0.282; O 0.485 1.863 -0.818; O -0.685 -0.540 -1.892; O -0.853 -1.838 0.616; H -2.041 1.653 0.778; H -2.575 0.888 -0.498; H 0.192 1.989 -1.752; H 0.310 2.721 -0.330; H -1.475 -1.136 -1.933; H -0.720 0.163 -2.589; H -1.169 -1.892 1.561; H -1.619 -2.082 0.023; O -0.051 4.096 0.507; H -0.161 4.868 -0.069; H -0.953 3.893 0.852; O 0.258 -4.347 -0.152; H 0.396 -4.903 0.630; H 0.006 -3.468 0.203; O -2.613 -2.295 -1.335; H -2.557 -3.263 -1.525; H -3.550 -2.053 -1.155; O -3.881 -0.557 1.843; H -3.193 -0.068 1.338; H -4.370 0.125 2.330; O -3.085 2.110 -3.964; H -3.385 3.030 -4.008; H -3.455 1.756 -3.117; O -2.458 3.159 1.424; H -2.646 3.190 2.374; H -3.314 3.340 0.965; O -3.865 1.166 -1.525; H -4.286 1.918 -1.051; H -4.420 0.376 -1.332; O -5.011 -1.176 -0.611; H -5.911 -1.535 -0.640; H -4.798 -1.029 0.341; O -1.968 -4.921 -1.692; H -2.525 -5.575 -1.244; H -1.171 -4.822 -1.115; O -1.686 -1.693 3.153; H -2.558 -1.317 2.896; H -1.124 -0.911 3.310; O -4.755 3.377 -0.078; H -5.595 3.283 0.400; H -4.855 4.188 -0.602; O -0.500 1.675 -3.376; H -1.419 1.933 -3.659; H 0.048 1.688 -4.175"}], "run_times": ["a search by a learned potential (OrbMol-v2, with a cheap continuum), with single points and forces by B3LYP-D4 in C-PCM water in PySCF, 3 runs (15 to 20 atoms): 219 to 290 s each on 8 vCPUs (AMD EPYC).", "relaxation of the likeliest forms by B3LYP-D4 in C-PCM water, in PySCF, 4 runs (15 to 20 atoms): 282 to 967 s each on 8 vCPUs (AMD EPYC, Intel Xeon).", "a search by a learned potential (OrbMol-v2, with a cheap continuum), with single points by B3LYP-D4 in C-PCM water in PySCF, 2 runs (3 to 18 atoms): 18 to 183 s each on 8 vCPUs (AMD EPYC).", "relaxation of the likeliest forms by B3LYP-D4 in C-PCM water, in PySCF (3 atoms): 17 s on 4 vCPUs (AMD EPYC).", "vibrations by B3LYP-D4 in C-PCM water, in PySCF (3 atoms): 5 s on 4 vCPUs (AMD EPYC).", "def2-TZVPD single points in PySCF, in four functionals in SMD water, and in ωB97M-V also in C-PCM and a vacuum, 11 runs (1 to 20 atoms): 9 to 720 s each on 4 vCPUs (AMD EPYC).", "vibrations by B3LYP-D4 in C-PCM water, in PySCF, 4 runs (15 to 18 atoms): 224 to 497 s each on 16 vCPUs (AMD EPYC, Intel Xeon).", "a search of outer waters by a learned potential (OrbMol-v2, with a cheap continuum), 5 runs (37 to 53 atoms): 419 to 1,087 s each on 32 vCPUs (AMD EPYC).", "relaxation with outer waters by B3LYP-D4 in C-PCM water, in PySCF, 7 runs (37 to 53 atoms): 310 to 2,846 s each on 16 vCPUs (AMD EPYC, Intel Xeon).", "a search of outer waters by a learned potential (OrbMol-v2, with a cheap continuum), with a closed-shell stand-in for the centre, 2 runs (51 to 53 atoms): 1,212 to 1,379 s each on 32 vCPUs (AMD EPYC).", "vibrations with outer waters by B3LYP-D4 in C-PCM water, in PySCF, 9 runs (37 to 53 atoms): 642 to 1,880 s each on 32 vCPUs (AMD EPYC, Intel Xeon).", "def2-TZVPD single points in PySCF, in three functionals in SMD water, 2 runs (51 to 53 atoms): 1,306 to 1,976 s each on 16 vCPUs (AMD EPYC, Intel Xeon).", "single point by B3LYP-D4 in C-PCM water, in PySCF (1 atoms): 11 s on 4 vCPUs (AMD EPYC).", "def2-TZVPD single points in PySCF, in three functionals in SMD water, 3 runs (37 atoms): 535 to 639 s each on 8 vCPUs (AMD EPYC, Intel Xeon)."]}